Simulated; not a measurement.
{"formula": "SrMoO4", "space_group": "I4_1/a", "property": "the gap and the moments in a hybrid functional", "method": {"name": "a hybrid functional, starting from the crystal as relaxed in r²SCAN", "program": "dft", "settings": {"hybrid": "r2SCAN0"}, "run_in": "r²SCAN0", "as_run": ["The DFT code calculated the crystal as relaxed in r²SCAN, with no atom moved, in r²SCAN0, which has 25% exact exchange at every range, with the rest of exchange and correlation from r²SCAN."], "in_general": "Bands and any moments are made self-consistent in the hybrid from the ground state's magnetic order, with atoms held and without spin–orbit coupling. The less a crystal screens, the more exact exchange it needs. In our tests against 125 nonmagnetic solids' measured gaps, HSE06 was mostly nearer where PBE0 gave under 5 eV, which averaged 0.5 too wide. PBE0 was nearer above. Beyond 6.5 eV both fell short. The DFT code gives the levels and the moments, and our own scripts find the band edges among them."}, "notes": ["The DFT code calculated the crystal as relaxed in r²SCAN, with no atom moved, in r²SCAN0, which has 25% exact exchange at every range, with the rest of exchange and correlation from r²SCAN."], "values": {"band_gap_by_r²SCAN0_in_eV": 6.31}, "structure": {"origin_choice": 2, "cell": {"a": 5.411, "c": 11.987}, "sites": [["Sr", "4a", 0, 0.25, 0.125], ["Mo", "4b", 0, 0.25, 0.625], ["O", "16f", 0.138, 0.0137, 0.7065]], "relaxed_in": "r²SCAN", "starting_structure": "a measured one from the Crystallography Open Database"}, "notes_on_the_results": {"notes": ["Band gap (r²SCAN0): 6.31 eV, direct, at Γ. r²SCAN's own gap is 4.16 eV, and direct."]}, "run_times": {"this_calculation": ["r²SCAN0 single point with band energies (12 atoms, 32 k-points, bands at 3 k-points): 33 s on 16 vCPUs (Intel Xeon)."]}}